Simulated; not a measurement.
{"property": "core-level binding energies and their shifts (XPS)", "molecule": "InEt2(hmds)", "molecule_name": "(bis(trimethylsilyl)amido)diethylindium", "structure_from": "One conformer of a single free molecule, which r²SCAN+rVV10 in our DFT code relaxed from the learned potential OrbMol's. Some such vapours are largely dimers, and some of these compounds may never have been made.", "series": ["Core levels of compounds of In, as free molecules, changing the ligands"], "definition": "A binding energy is the energy that takes one electron out of that atom's core shell, with the other electrons relaxed and the nuclei held, as in the main line of an X-ray photoelectron spectrum (XPS). It counts from the vacuum level. A shift is this line less the other, so that a positive one is a higher binding energy. Its initial-state part is the change in the depth of the shell's Kohn–Sham level without a hole, and its final-state part is the rest, which is negative where the hole is better screened. Satellites, multiplets and vibrations are left out.", "method": "Plane-wave PAW DFT in VASP 6.6.1, in r²SCAN, HSE06, RPBE and PBEsol, all on that one structure, with a cutoff of 450 eV, real-space projectors, Gaussian smearing of 0.05 eV and a cube 19 Å wide, with the Coulomb kernel cut off. The PAW files are In_d, C, H, Si_GW and N_GW. Each energy is the difference of two self-consistent total energies, with and without the hole (ΔSCF). The hole is spherical and has no spin, and the rest of the core is frozen. The runs have no spin. The electron leaves the molecule. With a hole the bands' fillings are held, with few or no empty bands, so VASP's warnings of too few bands and of their order are expected. The energy is minimised until a step gains under 3 meV, or for at most 40 steps (twice, if those still gain over 30), in PBEsol from the ground state's orbitals, and then in each other functional from the last one's. That aims at the state which grows out of the ground state, though where the hole pulls an empty level down, electrons can drift into it. Charges are Bader's, from critic2, and count the hole's own. They're only a rough guide to a shift, since a hole makes its atom's basin swell, and the border between two atoms of one element moves easily.", "scale": "The calculation gives only differences, so each functional is made to match one measured line of each element, which no shift depends on: In 3d5/2 at 443.9 eV from the Fermi level in indium (as given by the X-Ray Data Booklet), with HSE06 made to match r²SCAN on InMe3 gas instead; C 1s at 290.84 eV in CH4 gas (as given by Wang and Chong, 2025); Si 2p3/2 at 107.1 eV in SiH4 gas (our estimate from the 107.3 eV that Ozaki et al., 2016 give for Si 2p, which we take for the doublet's centre); N 1s at 405.52 eV in NH3 gas (as given by Jana and Herbert, 2023). ", "known_errors": "Our lab check was on free molecules. r²SCAN missed 90 measured shifts between two gases or two atoms of one by 0.14 eV on average, or 7% of their mean size (HSE06 by 0.16 eV, RPBE by 0.21 eV and PBEsol by 0.17 eV), and by 0.8 at most, and had the right sign in 86 of the 86 of 0.2 eV or more. That met our own marks. It didn't cover all of this molecule's elements. The scale of In is set in a metallic crystal, and carries over to other materials less well. On such scales r²SCAN's binding energies of gases were off from measurements by -0.1 to +0.1 eV for Sn, -1.2 to -0.3 eV for Ti, -1.1 to -0.3 eV for Cr, +0.3 to +0.4 eV for Fe and +0.2 to +0.9 eV for Co (at most 0.3%), and no other element was tested. A distance between such a line and another element's has that error too, and shifts between like compounds should be surer. On the molecules by which we chose the PAW files, r²SCAN's shifts differed on average from those of all-electron PySCF, whose whole core relaxes, by 0.04 eV for In (2%; 3 molecules; 0.08 eV in the final-state part alone), 0.05 eV for C (1%; 10 molecules; 0.03 eV in the final-state part alone), 0.18 eV for Si (7%; 6 molecules; 0.11 eV in the final-state part alone) and 0.04 eV for N (1%; 8 molecules; 0.02 eV in the final-state part alone). A line also depends on its structure: bonds 0.02 Å shorter moved one molecule's Hf 4f by 0.22 eV.", "lines": [{"line": "In 3d5/2", "atom": "In1", "which_is": "In bonded to N and 2 C", "atoms_like_it_with_itself": 1, "bond_lengths_ang": {"N": [2.12], "C": [2.17, 2.17]}, "binding_energy_eV": {"r²SCAN": 450.26, "HSE06": 450.27, "RPBE": 450.14, "PBEsol": 450.21}, "shifts": [{"from": "free InMe3's In bonded to 3 C", "eV": {"r²SCAN": -0.23, "HSE06": -0.22, "RPBE": -0.26, "PBEsol": -0.29}, "initial-state_part_in_r²SCAN_eV": 0.19, "final-state_part_in_r²SCAN_eV": -0.42}], "in_r²SCAN": {"bader_charge_without_and_with_the_hole_e": [1.29, 1.66]}}, {"line": "C 1s", "atom": "C2", "which_is": "C bonded to 3 H and C", "atoms_like_it_with_itself": 2, "bond_lengths_ang": {"H": [1.09, 1.09, 1.09], "C": [1.52]}, "binding_energy_eV": {"r²SCAN": 290.22, "HSE06": 290.24, "RPBE": 290.17, "PBEsol": 290.23}, "shifts": [{"from": "free CH4's C bonded to 4 H", "eV": {"r²SCAN": -0.62, "HSE06": -0.6, "RPBE": -0.67, "PBEsol": -0.61}, "initial-state_part_in_r²SCAN_eV": 0.32, "final-state_part_in_r²SCAN_eV": -0.94}], "in_r²SCAN": {"bader_charge_without_and_with_the_hole_e": [0.04, -1.1]}}, {"line": "C 1s", "atom": "C3", "which_is": "C bonded to 2 H, C and In", "atoms_like_it_with_itself": 2, "bond_lengths_ang": {"H": [1.09, 1.09], "C": [1.52], "In": [2.17]}, "binding_energy_eV": {"r²SCAN": 289.45, "HSE06": 289.5, "RPBE": 289.4, "PBEsol": 289.58}, "shifts": [{"from": "free CH4's C bonded to 4 H", "eV": {"r²SCAN": -1.39, "HSE06": -1.34, "RPBE": -1.44, "PBEsol": -1.26}, "initial-state_part_in_r²SCAN_eV": 0.42, "final-state_part_in_r²SCAN_eV": -1.81}], "in_r²SCAN": {"bader_charge_without_and_with_the_hole_e": [-0.37, -1.15]}}, {"line": "C 1s", "atom": "C4", "which_is": "C bonded to 3 H and Si", "atoms_like_it_with_itself": 4, "bond_lengths_ang": {"H": [1.09, 1.09, 1.09], "Si": [1.88]}, "binding_energy_eV": {"r²SCAN": 289.26, "HSE06": 289.28, "RPBE": 289.22, "PBEsol": 289.31}, "shifts": [{"from": "free CH4's C bonded to 4 H", "eV": {"r²SCAN": -1.58, "HSE06": -1.56, "RPBE": -1.62, "PBEsol": -1.53}, "initial-state_part_in_r²SCAN_eV": -0.48, "final-state_part_in_r²SCAN_eV": -1.1}], "in_r²SCAN": {"bader_charge_without_and_with_the_hole_e": [-0.66, -1.36]}}, {"line": "C 1s", "atom": "C5", "which_is": "C bonded to 3 H and Si", "atoms_like_it_with_itself": 2, "bond_lengths_ang": {"H": [1.09, 1.1, 1.1], "Si": [1.89]}, "binding_energy_eV": {"r²SCAN": 289.64, "HSE06": 289.67, "RPBE": 289.6, "PBEsol": 289.67}, "shifts": [{"from": "free CH4's C bonded to 4 H", "eV": {"r²SCAN": -1.2, "HSE06": -1.17, "RPBE": -1.24, "PBEsol": -1.17}, "initial-state_part_in_r²SCAN_eV": -0.03, "final-state_part_in_r²SCAN_eV": -1.17}], "in_r²SCAN": {"bader_charge_without_and_with_the_hole_e": [-0.63, -1.37]}}, {"line": "Si 2p3/2", "atom": "Si6", "which_is": "Si bonded to N and 3 C", "atoms_like_it_with_itself": 2, "bond_lengths_ang": {"N": [1.71], "C": [1.88, 1.88, 1.89]}, "binding_energy_eV": {"r²SCAN": 105.45, "HSE06": 105.48, "RPBE": 105.36, "PBEsol": 105.45}, "shifts": [{"from": "free SiH4's Si bonded to 4 H", "eV": {"r²SCAN": -1.65, "HSE06": -1.62, "RPBE": -1.74, "PBEsol": -1.65}, "initial-state_part_in_r²SCAN_eV": -0.77, "final-state_part_in_r²SCAN_eV": -0.88}], "in_r²SCAN": {"bader_charge_without_and_with_the_hole_e": [2.87, 2.22]}}, {"line": "N 1s", "atom": "N7", "which_is": "N bonded to 2 Si and In", "atoms_like_it_with_itself": 1, "bond_lengths_ang": {"Si": [1.71, 1.71], "In": [2.12]}, "binding_energy_eV": {"r²SCAN": 401.53, "HSE06": 401.56, "RPBE": 401.46, "PBEsol": 401.74}, "shifts": [{"from": "free NH3's N bonded to 3 H", "eV": {"r²SCAN": -3.99, "HSE06": -3.96, "RPBE": -4.06, "PBEsol": -3.78}, "initial-state_part_in_r²SCAN_eV": -1.38, "final-state_part_in_r²SCAN_eV": -2.61}], "in_r²SCAN": {"bader_charge_without_and_with_the_hole_e": [-2.12, -1.62]}}], "agreement_of_the_functionals": {"shifts_whose_sign_they_agree_on": 7, "shifts_whose_sign_they_disagree_on": 0, "their_mean_span": "0.13 eV, or 8% of the shifts' mean size"}, "structure": {"about": "In Å. The atoms with lines are numbered.", "atoms": ["In1 0.00 0.00 0.00", "C2 1.15 -0.06 -2.88", "C3 0.46 0.90 -1.92", "C4 2.83 -3.39 -1.02", "C5 -2.42 -1.74 -0.90", "Si6 -1.06 -3.00 -0.49", "N7 0.31 -2.10 -0.04", "C -1.02 -0.50 2.88", "C -0.70 0.66 1.95", "H -1.32 -0.15 3.87", "H -1.84 -1.11 2.49", "H -0.17 -1.17 3.01", "H -1.56 1.31 1.80", "H 0.09 1.29 2.36", "H 1.32 0.39 -3.86", "H 0.56 -0.97 -3.03", "H 2.12 -0.39 -2.49", "H -0.48 1.26 -2.33", "H 1.08 1.79 -1.74", "C 2.82 -0.99 0.86", "Si 1.90 -2.57 0.39", "C 1.95 -3.73 1.86", "C -0.79 -4.06 -2.01", "C -1.70 -4.11 0.87", "H 3.85 -1.20 1.14", "H 2.36 -0.49 1.73", "H 2.87 -0.27 0.03", "H 2.98 -3.93 2.17", "H 1.41 -3.32 2.71", "H 1.49 -4.69 1.61", "H 2.85 -2.76 -1.91", "H 3.87 -3.60 -0.73", "H 2.37 -4.34 -1.29", "H -2.14 -1.10 -1.74", "H -3.35 -2.24 -1.19", "H -2.67 -1.10 -0.04", "H -0.06 -4.85 -1.80", "H -1.71 -4.55 -2.33", "H -0.40 -3.48 -2.85", "H -1.89 -3.55 1.79", "H -2.63 -4.61 0.58", "H -0.98 -4.90 1.11"]}, "run_times": ["the ground state of a molecule in VASP, in PBEsol and then RPBE and then r²SCAN and then HSE06 (42 atoms): 603 s on 16 vCPUs (AMD EPYC).", "a core hole of a molecule in VASP, in PBEsol and then RPBE and then r²SCAN and then HSE06, 7 runs (42 atoms): 364 to 470 s each on 16 vCPUs (AMD EPYC, Intel Xeon)."]}